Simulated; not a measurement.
{"formula": "Mg2Ga6Sn", "space_group": "Imm2", "property": "relaxed structure and formation energy", "method": {"name": "r²SCAN", "program": "dft", "known_error": "On alloys and other crystals with few anions or none in our tests, it missed measured formation enthalpies by 0.05 eV per atom and volumes by 1.5% on average. Its competing phases and elements may have used any of our builds. Put on one zero, their energies agreed within 0.13 meV per atom in nine of ten, but about one magnetic run in fifty ended in another state."}, "notes": ["A learned potential took the relaxation's first steps, and DFT finished it. No distortion of lower symmetry was looked for, except any that an order of spins or orbitals brings, so the crystal may be unstable against one.", "The values with spin–orbit coupling rest on a further run, with no atom moved. All the others leave it out.", "The hull is built from a list of measured and predicted phases of these elements, in the same method. Most of those were relaxed by a learned potential and then loosely by DFT, which in a few left the potential's cell as it was.", "The states at the Fermi level are averaged over about 0.1 eV.", "A label such as Mg1 counts that element's sites, in the structure's order.", "The formation energy is relative to hcp Mg, α-Ga and grey Sn.", "Our list of phases has no other structure of this formula, so none was compared.", "r²SCAN puts grey tin, the reference for Sn, about 0.1 eV per atom too far below white tin, the metal (against the real difference in Mehl et al., arXiv:2010.07168). So a metal's formation energy can be about 0.1 eV too high for each Sn atom, as our fit to measured intermetallics also finds, with a wide scatter. That changes its energy above the hull only where elemental Sn is a competing phase."], "values": {"formation_energy_eV_per_atom": -0.025, "energy_above_hull_meV_per_atom": 82, "cohesive_energy_eV_per_atom": 2.66, "band_gap_eV": 0.0, "states_at_fermi_level_per_eV_per_atom": 0.32, "unenhanced_sommerfeld_coefficient_mJ_per_K2_per_mol_of_atoms": 0.76, "density_g_per_cm3": 5.41, "volume_Å3_per_atom": 19.99, "magnetic_order": "none", "formation_energy_with_spin_orbit_eV_per_atom": -0.024, "band_gap_with_spin_orbit_eV": 0.0, "states_at_fermi_level_with_spin_orbit_per_eV_per_atom": 0.32, "dimensions_of_bonding": 3, "is_polar": true, "nearest_neighbours_Å": {"Ga–Ga": 2.54, "Mg–Ga": 2.75, "Ga–Sn": 2.99}, "neighbours": {"Mg1": "10 Ga (2 at 2.75, 4 at 2.87 and 4 at 3.07 Å) and 1 Mg at 3.16 Å", "Mg2": "10 Ga (2 at 2.76, 4 at 2.90 and 4 at 3.06 Å) and 1 Mg at 3.16 Å", "Ga1": "4 Ga (1 at 2.54, 1 at 2.60 and 2 at 2.68 Å) and 3 Mg (1 at 2.76 and 2 at 3.07 Å)", "Ga2": "4 Ga (1 at 2.60, 1 at 2.67 and 2 at 2.68 Å), 3 Mg (1 at 2.75 and 2 at 3.06 Å) and 2 Sn at 3.11 Å", "Ga3": "3 Ga (1 at 2.54, 1 at 2.60 and 1 at 2.64 Å), 4 Mg (2 at 2.87 and 2 at 2.90 Å) and 2 Sn at 2.99 Å", "Sn": "8 Ga (4 at 2.99 and 4 at 3.11 Å)"}, "shortest_distances_of_other_pairs_Å": {"Mg–Sn": 3.63}, "lowest_mixture_of_other_formulas": [{"formula": "Mg2Ga5", "space_group": "I4/mmm", "share_of_atoms": 0.778, "formation_energy_eV_per_atom": -0.137, "structure_is_from": "the Materials Project"}, {"formula": "Ga", "share_of_atoms": 0.111}, {"formula": "Sn", "share_of_atoms": 0.111}], "energy_above_that_mixture_meV_per_atom": 82}, "structure": {"cell": {"a": 4.042, "b": 6.922, "c": 12.857}, "sites": [["Mg", "2a", 0, 0, 0], ["Mg", "2a", 0, 0, 0.2456], ["Ga", "4d", 0, 0.1882, 0.4344], ["Ga", "4d", 0, 0.1926, 0.8133], ["Ga", "4d", 0, 0.3091, 0.6212], ["Sn", "2b", 0, 0.5, 0.161]], "relaxed_in": "r²SCAN", "before_relaxation": {"source": "a calculated one from the Alexandria database", "space_group": "Imm2", "cell": {"a": 4.063, "b": 7.057, "c": 13.027}, "sites": [["Mg", "2a", 0, 0, 0], ["Mg", "2a", 0, 0, 0.2458], ["Ga", "4d", 0, 0.1877, 0.4353], ["Ga", "4d", 0, 0.1913, 0.8125], ["Ga", "4d", 0, 0.3088, 0.6217], ["Sn", "2b", 0, 0.5, 0.1539]]}}, "notes_on_the_results": {"notes": ["No moments survive from a start with parallel spins."]}, "run_times": {"relaxation_and_ground_state": ["The learned potential PET-MAD, first guess at the structure, which DFT may not use (9 atoms): 12 s on 4 vCPUs (AMD EPYC).", "r²SCAN single point, 4 runs (9 atoms): from 11 s (192 k-points, light settings) to 26 s (480 k-points) on 4 vCPUs (AMD EPYC), summing to 72 s.", "r²SCAN relaxation, 2 runs (9 atoms): 11 s (243 k-points, 5 steps) and 23 s (480 k-points, 8 steps) on 16 vCPUs (AMD EPYC).", "r²SCAN single point with band energies (9 atoms, 240 k-points, bands at 210 k-points): 16 s on 16 vCPUs (AMD EPYC).", "r²SCAN single point with density of states (9 atoms, 135 k-points, 1,080-point k-mesh for the density of states): 11 s on 16 vCPUs (AMD EPYC).", "r²SCAN+SOC single point with density of states (9 atoms, 135 k-points, 1,080-point k-mesh for the density of states): 38 s on 16 vCPUs (AMD EPYC).", "Together these used 32 vCPU-minutes."]}}